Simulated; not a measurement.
{"formula": "Ca2PtO4", "space_group": "Cmmm", "property": "Seebeck coefficient against doping and temperature", "of": {"carriers": "electrons"}, "method": {"name": "Boltzmann equation at a constant relaxation time, on r²SCAN's bands with spin–orbit coupling", "program": "The DFT code and BoltzTraP2 26.3.1", "known_error": "In our only tests with gaps over 1 eV in r²SCAN, on three oxides and TiCoSb, whose gaps reach 2.2 eV, it fell short of all 14 measured coefficients, typically by a third."}, "notes": ["BoltzTraP2 interpolated the bands from 303 k-points that symmetry leaves distinct, and misses further points near the edges by about 1 meV.", "Each mass is that of one parabolic band with as many electrons and the same conductivity or Seebeck coefficient.", "The values without an axis are for grains of all orientations side by side.", "While one sign of carrier conducts, the coefficient depends on how the relaxation time changes with energy, and not on its length. The second set of values has scattering in proportion to the density of states, which in doped crystals missed measurements by more, nearly always falling short, and sometimes had the wrong sign.", "Doping only moves the Fermi level in the static crystal's bands, which is crude at 10²¹ per cm³. Phonon drag and polarons are left out, and whether the crystal can be so doped or so heated isn't calculated.", "The remaining notes are on the crystal's structure and ground state.", "In our tests on compounds of Rh, Ir, Pd, Pt or Au with oxygen or a halogen, the gap in r²SCAN was typically 30 to 50% narrower than HSE06's, which may itself be too wide."], "caution": "Some of these results are doubtful; see the notes after them.", "values": {"net_doping_per_cm3": [1e+18, 1e+19, 1e+20, 1e+21], "seebeck_coefficient_microvolt_per_K": {"300 K": [-675, -477, -283, -116], "600 K": [-766, -568, -370, -181], "900 K": [-808, -610, -412, -218]}, "seebeck_coefficient_with_scattering_by_density_of_states_microvolt_per_K": {"300 K": [-602, -404, -212, -57], "600 K": [-719, -521, -326, -157], "900 K": [-806, -609, -413, -235]}, "seebeck_coefficient_by_axis_microvolt_per_K": {"a": {"300 K": [-682, -484, -290, -121], "600 K": [-757, -558, -360, -165], "900 K": [-781, -583, -385, -184]}, "b": {"300 K": [-638, -440, -244, -63], "600 K": [-712, -514, -316, -124], "900 K": [-757, -561, -363, -170]}, "c": {"300 K": [-683, -485, -291, -125], "600 K": [-781, -582, -385, -197], "900 K": [-826, -628, -430, -236]}}, "conductivity_over_relaxation_time_1e18_per_ohm_m_s": {"300 K": [0.016, 0.16, 1.6, 13], "600 K": [0.011, 0.11, 1.1, 9.9], "900 K": [0.0092, 0.092, 0.91, 8.5]}, "conductivity_over_relaxation_time_by_axis_1e18_per_ohm_m_s": {"a": {"300 K": [0.014, 0.14, 1.4, 12], "600 K": [0.0098, 0.098, 0.97, 8.6], "900 K": [0.0073, 0.073, 0.72, 6.5]}, "b": {"300 K": [0.0079, 0.079, 0.74, 4.4], "600 K": [0.0038, 0.038, 0.37, 2.7], "900 K": [0.0024, 0.024, 0.24, 1.9]}, "c": {"300 K": [0.026, 0.26, 2.6, 22], "600 K": [0.02, 0.2, 2.0, 19], "900 K": [0.018, 0.18, 1.8, 17]}}, "undoped_seebeck_coefficient_microvolt_per_K": {"900 K": 74}, "undoped_seebeck_coefficient_with_scattering_by_density_of_states_microvolt_per_K": {"900 K": 274}, "undoped_seebeck_coefficient_by_axis_microvolt_per_K": {"a": {"900 K": -60}, "b": {"900 K": 756}, "c": {"900 K": -182}}, "undoped_conductivity_over_relaxation_time_1e18_per_ohm_m_s": {"900 K": 0.0003}, "undoped_conductivity_over_relaxation_time_by_axis_1e18_per_ohm_m_s": {"a": {"900 K": 0.00021}, "b": {"900 K": 0.00022}, "c": {"900 K": 0.00047}}, "undoped_carriers_of_each_sign_per_cm3": {"900 K": 1.5e+16}, "fermi_level_above_the_conduction_band_bottom_eV": {"300 K": [-0.14, -0.08, -0.02, 0.07], "600 K": [-0.35, -0.23, -0.11, 0.03], "900 K": [-0.57, -0.39, -0.21, -0.02]}, "conductivity_mass_in_electron_masses": {"300 K": [1.8, 1.8, 1.8, 2.2], "600 K": [2.5, 2.5, 2.5, 2.8], "900 K": [3.1, 3.1, 3.1, 3.3]}, "seebeck_mass_in_electron_masses": {"300 K": [4.1, 4.1, 4.1, 4.3], "600 K": [4.1, 4.1, 4.1, 4.1], "900 K": [3.8, 3.8, 3.8, 3.7]}, "highest_power_factor_over_relaxation_time_1e10_W_per_m_K2_s": {"300 K": 18, "600 K": 33, "900 K": 40}, "doping_at_that_power_factor_per_cm3": {"300 K": 6e+20, "600 K": 1e+21, "900 K": 1e+21}, "seebeck_coefficient_at_that_power_factor_microvolt_per_K": {"300 K": -153, "600 K": -181, "900 K": -218}, "gap_of_these_bands_eV": 1.74}, "structure": {"cell": {"a": 6.782, "b": 9.212, "c": 3.229}, "sites": [["Ca", "4e", 0.25, 0.25, 0], ["Pt", "2c", 0.5, 0, 0.5], ["O", "4g", 0.3115, 0, 0], ["O", "4j", 0, 0.2759, 0.5]], "relaxed_in": "r²SCAN", "starting_structure": "a calculated one, made by putting other elements into a structure from the Materials Project or the Crystallography Open Database and relaxing it with the learned potential PET-OMat"}, "ground_state": {"method": "r²SCAN", "program": "dft", "energy_above_hull_meV_per_atom": 6, "magnetic_order": "none"}, "notes_on_the_results": {"notes": ["The bands have a gap of 1.74 eV, against a gap of 1.69 eV without spin–orbit coupling.", "Within 0.3 eV of their bottom, the conduction bands have minima at a point near k = (0.47, 0, 0.33) (4 valleys). Here k is in the reciprocal axes of the conventional cell. Valleys with a barrier of under 15 meV between them count as one.", "The undoped values hang on the gap, and the coefficient above all on the assumption that electrons and holes have the same relaxation time. At 900 K they hold only for a perfect crystal, since a real one's defects can outnumber so few carriers. At 900 K the coefficient can be tens of μV/K off, since the sums count no state over 18 kT from the Fermi level. At 300 and 600 K the gap is too wide for the sums to give them.", "The highest power factor is sought among the dopings of 10¹⁷ to 10²¹ per cm³ that give the coefficient the carriers' own sign, and leave the Fermi level within 0.5 eV of the gap. At 600 and 900 K it is still rising at one of those limits.", "The remaining notes are on the crystal's structure and ground state.", "The crystal lies 6 meV per atom above another structure of this formula, one from OQMD in space group Pbam."]}, "run_times": {"this_property": ["r²SCAN+SOC single point with band energies, 2 runs (7 atoms, 96 k-points): 11 s (bands at 74 k-points) and 24 s (bands at 240 k-points) on 16 vCPUs (Intel Xeon).", "r²SCAN+SOC single point with band energies (7 atoms, 96 k-points, bands at 29 k-points): 29 s on 4 vCPUs (Intel Xeon).", "BoltzTraP2, band interpolation and Boltzmann transport (7 atoms, 4 bands, 303 irreducible k-points): 5 s on 4 vCPUs (Intel Xeon).", "BoltzTraP2, band interpolation and search for valleys (7 atoms, 4 bands, 303 irreducible k-points): 3 s on 4 vCPUs (Intel Xeon).", "Together these used 12 vCPU-minutes."]}}